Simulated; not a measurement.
{"property": "binding of a point defect to a dislocation", "host": "GaP", "host_structure": "zinc-blende", "dislocation": "90° Shockley partial", "burgers_vector": "1/6⟨112⟩, 2.23 Å long", "line": "⟨110⟩", "glide_plane": "{111}", "core": "P core", "form": "glide set, with the double-period reconstruction", "defect": "interstitial F", "series": ["Interstitials at the 90° Shockley partial (P core; double period) in GaP, by defect", "Interstitial F at the dislocations of GaP, by dislocation"], "definition": "The defect's energy in the perfect crystal less that at its best place found at the core, each over the same cell without it, so that a positive value means attraction. The defect is defined by the atoms added and removed, and may take any shape. The main value has the Fermi level at the middle of each method's own gap, and on each side the charge that HSE06 makes stable there, among those found. The cores' own bands keep their filling.", "cell": "A periodic cell of 576 atoms, 15.4 Å long along the line, has two straight dislocations of opposite sign, joined by a ribbon of intrinsic stacking fault. Each lies 19 Å from the nearest other, and the cell was strained to cancel its mean stress, except along the line. The two cores are chemically unlike, and can carry opposite charges, which shifts each one's electrostatic potential. One dislocation takes the defect.", "method": "Plane-wave PAW DFT in our DFT code, at 0 K, with no vibrations or spin–orbit coupling. Every run has a cutoff of 330 eV (the middle of its fade, and below the program's default for many elements) and Gaussian smearing of 0.01 eV. r²SCAN relaxed the structures, at its own lattice. The values in HSE06 and a dielectric-dependent r²SCAN hybrid (10.7% exact exchange, which is 1/ε∞ in r²SCAN) are single points on those. Each supercell's energy follows our DFT code's search for lower electronic states, magnetic ones included. The reference is a perfect supercell of 576 atoms with the same length along the line. Forces are under 0.02 eV/Å, at the k-point (¼, ¼, ¼). Charged cells have Kumagai and Oba's correction, with r²SCAN's static permittivity (a mean of 11.4), and the two cells are aligned by the potential at the atoms farthest from the cores. A charge counts only where our own test finds its carriers bound to the defect, and not spread through the cell or along a core. A carrier that only a hybrid's own relaxation would trap is missed.", "search": "At the core the learned potential PET-MAD made 96 relaxations, from unlike hollows and other places and from random leaps. At each charge of the main search another learned potential relaxed 76 starts. DFT relaxed 16 structures: the lowest of those, and at other charges its own lowest and some with a bond opened. The perfect crystal was searched likewise, with 12 in DFT.", "known_errors": "This kind of calculation missed its small check against measurements. In Si, r²SCAN binds neutral O 44% and neutral B 90% more strongly than measured, and neutral Au 53% more weakly, though measurements average over sites. A weaker check of sites, mostly against images of nitride alloys, passed with 9 of 10: in eight cases in GaN, AlN and diamond (four from one experiment) r²SCAN puts the solute on the observed side of the core, as its size alone would, and in GaN it picks the dislocation that gathers more Al, but not the one that gathers more Mg. Binding energies in other hosts, and the charge levels, are unchecked. In 15 repeats, a cell with 1.8 times the atoms changed r²SCAN's binding by 0.025 eV (3%) on average, and by up to 0.08 eV (20%) for a charged dopant in GaAs. In 5, a longer line changed it by 0.016 eV (1%) on average. In 29 random cases, two searches from different seeds, one twice as wide and neither with exchanges of atoms, gave main values within 0.05 eV in 25. For a vacancy and an interstitial in SiC they differed by 0.6 and 0.7 eV (19 and 66%). In 6 cases the energy at some charge differed by over 0.1 eV, so the other charges and the levels are less sure. On 67 bindings in 14 semiconductors, r²SCAN in VASP differed by 0.024 eV (2%) on average, and at most by 0.18 eV (43%), for Cu in InP. That leaves out five in which VASP ended in another spin state, and those in which it gave no value. In 58 tests of r²SCAN, PBEsol and RPBE on small cells, these settings gave forces within 0.5% of those at 600 eV with the default cores.", "doubts": ["A charged defect's binding here includes the electrostatic potential of a charged line, which depends on the distance to the other core, and in a real crystal on its screening.", "Some of these results are doubtful; see the notes after them."], "charge": {"at_the_core": -1, "in_the_perfect_crystal": -1}, "binding_energy_eV": {"r²SCAN": 1.24, "HSE06": 1.25, "dielectric-dependent r²SCAN hybrid": 1.26}, "agreement": "All find attraction. They span 0.02 eV, or 2% of their mean size.", "by_charge": {"+3": {"r²SCAN at the core": "not calculated", "r²SCAN in the perfect crystal": "leaves holes in a band"}, "+1": {"r²SCAN at the core": "leaves holes in a band", "r²SCAN in the perfect crystal": "1 P + 1 Ga at 1.68–2.00 Å, 0.0 μB"}, "0": {"r²SCAN at the core": "leaves holes in a band", "r²SCAN in the perfect crystal": "2 Ga at 1.89–2.36 Å, 1.0 μB, and metastable, as freeing carriers to a band gains 0.55 eV"}, "−1": {"r²SCAN at the core": "2 Ga at 2.02–2.25 Å, 0.0 μB", "r²SCAN in the perfect crystal": "4 Ga + 6 P at 2.26–2.81 Å, 0.0 μB", "binding_eV": {"r²SCAN": 1.24, "HSE06": 1.25}}, "−2": {"r²SCAN at the core": "2 Ga at 2.10–2.14 Å, 1.0 μB, but not stable while the clean core is neutral, so the core itself may hold these carriers", "r²SCAN in the perfect crystal": "not calculated"}, "−3": {"r²SCAN at the core": "1 Ga at 1.83 Å, 0.0 μB, but not stable while the clean core is neutral, so the core itself may hold these carriers", "r²SCAN in the perfect crystal": "not calculated"}}, "charge_levels": {"about": "Transitions between the charges that count, in eV above the perfect crystal's valence edge, so with no shallow, hydrogen-like ones. HSE06 has only the charges that r²SCAN makes stable, or nearly so, in or near its gap, at the core or in the crystal. The core's are given only within the window in which the clean core stays neutral, as judged by the clean array's bands and by opening a bond to trap two carriers. Here it's narrowed by a deeper trap, which separate runs found by relaxing a guest's charged form without the guest.", "r²SCAN": {"crystal's_gap": 1.85, "in_the_perfect_crystal": {"+1/−1": 0.22}, "window": [0.45, 0.92], "at_the_core": "none found", "binding_eV_with_the_Fermi_level_at_the_window's_ends": [1.24, 1.24]}, "HSE06": {"crystal's_gap": 2.23, "in_the_perfect_crystal": {"+1/−1": 0.55}, "window": [0.52, 1.25], "at_the_core": "none found", "binding_eV_with_the_Fermi_level_at_the_window's_ends": [1.19, 1.25]}}, "by_place": {"about": "r²SCAN's binding at each unlike place that it relaxed, with the charge −1 there and in the perfect crystal.", "columns": ["x from the core's middle (Å)", "y", "the clean site's volume (% over the crystal's)", "nearest atoms", "binding (eV)"], "rows": [[1.4, 1.0, 3.7, "2 Ga at 2.02–2.25 Å", 1.24], [-1.2, 1.0, 3.3, "2 Ga at 2.08–2.14 Å", 1.19], [1.4, -1.2, -1.2, "1 Ga at 1.93 Å", 1.08], [0.7, -1.0, -0.1, "2 Ga at 1.87–2.19 Å", 0.44], [-0.2, -0.6, 0.5, "1 Ga at 1.83 Å", 0.21]]}, "structures_in_r²SCAN": {"about": "Of the main states. Atoms are given in Å from the guest, with z along the line, and at the core y normal to {111}. The crystal's nearest neighbours are 2.36 Å apart. An interstitial's clean site is the six nearest atoms of the clean cell. A Löwdin charge depends on its basis, and suits only a comparison of the two places.", "clean_core": {"period_ang": 7.71, "in_7.71_ang_of_line": {"rings_of_3_4_5_or_7_atoms": {"5": 4, "7": 8}, "atoms_without_their_four_usual_neighbours": {"P bonded to 3 Ga and 1 P": 4}}, "shortest_and_longest_bonds_ang": {"Ga–P": [2.29, 2.49], "P–P": [2.25, 2.25]}, "least_and_greatest_bond_angle_deg": [93, 133]}, "at_the_core": {"ang_from_the_core's_middle": 1.7, "side": "away from the extra half-plane (stretched)", "clean_site's_Voronoi_volume_percent_over_the_crystal's": 3.7, "electron's_potential_energy_at_the_clean_site_over_the_far_atoms'_eV": -0.67, "nearest_atoms": "2 Ga at 2.02–2.25 Å", "host_atoms_that_moved_over_0.3_bonds": 0, "Lowdin_charge_e": -0.52, "moment_added_to_the_cell_muB": 0.0, "charge_correction_eV": 0.06, "atoms": ["F 0.00 0.00 0.00", "Ga -1.71 -0.30 -1.04", "Ga 2.22 -0.34 0.08", "Ga -0.53 -0.35 2.63", "P -2.04 -1.37 1.18", "P -1.35 2.00 -1.56", "P 1.57 -1.39 -2.02", "P 1.62 -1.23 2.15", "P 2.23 2.02 0.24", "P -0.52 -1.33 -2.83", "P -1.13 1.96 2.34", "Ga 0.99 2.72 -1.65", "Ga -2.40 2.74 0.40", "Ga 1.10 2.80 2.21", "Ga -1.40 -3.65 0.57"]}, "in_the_perfect_crystal": {"nearest_atoms": "4 Ga + 6 P at 2.26–2.81 Å", "host_atoms_that_moved_over_0.3_bonds": 0, "Lowdin_charge_e": -0.51, "moment_added_to_the_cell_muB": 0.0, "charge_correction_eV": 0.07, "atoms": ["F 0.00 0.00 0.00", "Ga 0.00 2.26 0.00", "Ga -2.13 -0.76 0.00", "Ga 1.07 -0.76 -1.84", "Ga 1.07 -0.76 1.85", "P 1.15 1.62 -1.98", "P -1.14 -1.62 -1.98", "P -2.29 1.62 0.00", "P 1.15 1.62 1.98", "P -1.14 -1.62 1.98", "P 2.29 -1.62 0.00"]}}, "notes_on_the_results": {"doubts": ["In r²SCAN the clean cell would itself take up charge at that Fermi level, so the neutral line isn't the true reference there."]}, "run_times": ["r²SCAN relaxation of the host alone in the dipole's cell, with a search for lower electronic states, in our DFT code (576 atoms): 44 s on one H200.", "a search of a defect's sites and shapes, with the learned potential PET-MAD, 2 runs (576 atoms): 433 to 675 s each on 16 vCPUs (AMD EPYC 9755).", "r²SCAN relaxation of the defect in the dipole's cell, with a search for lower electronic states, in our DFT code, 16 runs (577 atoms): 44 to 203 s each on one H100.", "relaxations with a learned potential, and not DFT, 10 runs (577 atoms): 9 to 22 s each on one shared H100.", "r²SCAN relaxation of the host after the guest has left, in the dipole's cell, with a search for lower electronic states, in our DFT code, 2 runs (576 atoms): 222 to 237 s each on one H100.", "HSE06 single point of the defect in the dipole's cell, with a search for lower electronic states, in our DFT code, 3 runs (577 atoms): 96 to 103 s each on one H100.", "HSE06 single point of the host alone in the dipole's cell, with a search for lower electronic states, in our DFT code (576 atoms): 79 s on one H200.", "r²SCAN relaxation of carriers that the clean core traps, in the dipole's cell, with a search for lower electronic states, in our DFT code, 2 runs (576 atoms): 50 to 233 s each on one H100.", "HSE06 single point of carriers that the clean core traps, in the dipole's cell, with a search for lower electronic states, in our DFT code (576 atoms): 93 s on one H100.", "dielectric-dependent r²SCAN hybrid single point of the defect in the dipole's cell, with a search for lower electronic states, in our DFT code (577 atoms): 122 s on one H100.", "dielectric-dependent r²SCAN hybrid single point of the host alone in the dipole's cell, with a search for lower electronic states, in our DFT code (576 atoms): 105 s on one H200.", "r²SCAN relaxation of the host alone in the perfect supercell, with a search for lower electronic states, in our DFT code (576 atoms): 35 s on one H200.", "r²SCAN relaxation of the defect in the perfect supercell, with a search for lower electronic states, in our DFT code, 12 runs (577 atoms): 40 to 132 s each on one H100.", "HSE06 single point of the defect in the perfect supercell, with a search for lower electronic states, in our DFT code, 2 runs (577 atoms): 93 to 105 s each on one H100.", "HSE06 single point of the host alone in the perfect supercell, with a search for lower electronic states, in our DFT code (576 atoms): 79 s on one H200.", "dielectric-dependent r²SCAN hybrid single point of the defect in the perfect supercell, with a search for lower electronic states, in our DFT code (577 atoms): 122 s on one H100.", "dielectric-dependent r²SCAN hybrid single point of the host alone in the perfect supercell, with a search for lower electronic states, in our DFT code (576 atoms): 112 s on one H200."]}